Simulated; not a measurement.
{"formula": "K6Br3Cl2F", "space_group": "C2/m", "property": "spin–orbit splittings at the band edges", "method": {"name": "r²SCAN with spin–orbit coupling", "program": "dft", "known_error": "In our tests on 11 semiconductors with no atom heavier than tellurium, r²SCAN's split-off energies were typically 5% under the measured ones (in Carrier and Wei, arXiv:cond-mat/0403409), while its gaps are usually too narrow, and its spin splittings have had only one test against measurement (Sakano et al., arXiv:1205.3005)."}, "notes": ["The bands, and so the gap, were made self-consistent with spin–orbit coupling, with no atom moved.", "The crystal has an inversion, which with time reversal keeps every level twofold, so no band's spins are split.", "The remaining notes are on the crystal's structure and ground state.", "The gap of a halide in r²SCAN+rVV10 is typically 25 to 35% too narrow, by our tests."], "caution": "Some of these results are doubtful; see the notes after them.", "structure": {"cell": {"a": 7.638, "b": 13.206, "c": 7.645, "beta": 109.53}, "sites": [["K", "4i", 0.2673, 0, 0.7265], ["K", "8j", 0.2278, 0.3458, 0.7219], ["Br", "2a", 0, 0, 0], ["Br", "4g", 0, 0.3263, 0], ["Cl", "4h", 0, 0.1656, 0.5], ["F", "2d", 0, 0.5, 0.5]], "relaxed_in": "r²SCAN+rVV10", "starting_structure": "a calculated one from the Alexandria database"}, "values": {"r²SCAN_gap_without_the_coupling_eV": 5.09, "r²SCAN_gap_with_the_coupling_eV": 4.94, "valence_top_at": "Γ", "conduction_bottom_at": "Γ", "valence_spin_splitting_meV": 0, "valence_spin_splitting_coefficient_α_eV_Å": 0, "conduction_spin_splitting_meV": 0, "conduction_spin_splitting_coefficient_α_eV_Å": 0}, "ground_state": {"method": "r²SCAN+rVV10", "program": "dft", "energy_above_hull_meV_per_atom": 38, "magnetic_order": "none"}, "notes_on_the_results": {"notes": ["Without the coupling, the valence edge at Γ has three levels within 346 meV. With it, the second pair of levels there lies 196 meV lower than the first, and the third 580 meV lower. The closest fit to one threefold level has a split-off energy of 372 meV. That doesn't count as a value, since levels so far apart may be unrelated, and fit by chance.", "Without the coupling, the conduction edge isn't a threefold level that lies clear of the other bands, so it gets no split-off energy."]}, "run_times": {"this_property": ["r²SCAN single point, 2 runs (12 atoms): 5 s (3×3×3 k-mesh) and 10 s (96 k-points) on 4 vCPUs (Intel Xeon).", "r²SCAN single point with band energies (12 atoms, 3×3×3 k-mesh, bands at 72 k-points): 14 s on 16 vCPUs (Intel Xeon).", "r²SCAN single point with band energies (12 atoms, 3×3×3 k-mesh, bands at 5 k-points): 12 s on 4 vCPUs (Intel Xeon).", "r²SCAN+SOC single point with band energies (12 atoms, 3×3×3 k-mesh, with a search for the band edges over many further k-points): 6 s on 16 vCPUs (AMD EPYC).", "Together these used 7.1 vCPU-minutes."]}}